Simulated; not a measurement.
{"formula": "CaTeO3", "space_group": "P2_1", "property": "relaxed structure and formation energy", "method": {"name": "r²SCAN", "program": "our DFT code", "known_error": "On oxides and halides in our tests, it missed measured formation enthalpies by 0.07 eV per atom and volumes by 1% on average. Its competing phases and elements may have used any of our builds. Put on one zero, their energies agreed within 0.13 meV per atom in nine of ten, but about one magnetic run in fifty ended in another state."}, "notes": ["A learned potential took the relaxation's first steps, and DFT finished it. No distortion of lower symmetry was looked for, except any that an order of spins or orbitals brings, so the crystal may be unstable against one.", "The values with spin–orbit coupling rest on a further run, with no atom moved. All the others leave it out. In our tests on six compounds, our DFT code and VASP differed by 0.01 eV per atom on average in the coupling's effect on the formation energy.", "The hull is built from a list of measured and predicted phases of these elements, in the same method. Most of those were relaxed by a learned potential and then loosely by DFT, which in a few left the potential's cell as it was.", "A label such as Ca1 counts that element's sites, in the structure's order.", "The formation energy is relative to fcc Ca, trigonal Te and O₂ molecules.", "A real form can lie above another if it is made at high pressure or temperature. DFT can also misrank two forms, as r²SCAN puts rutile above anatase, and hcp Co above bcc.", "The gap in r²SCAN is typically 20 to 30% too narrow, by our tests."], "structure": {"cell": {"a": 8.517, "b": 5.684, "c": 11.34, "beta": 110.09}, "sites": [["Ca", "2a", 0.0021, 0, 0.132], ["Ca", "2a", 0.0216, 0.9279, 0.6171], ["Ca", "2a", 0.297, 0.9829, 0.9474], ["Te", "2a", 0.2542, 0.4926, 0.1704], ["Te", "2a", 0.3069, 0.9059, 0.4728], ["Te", "2a", 0.3304, 0.4217, 0.7529], ["O", "2a", 0.0749, 0.395, 0.217], ["O", "2a", 0.1527, 0.2334, 0.7575], ["O", "2a", 0.1531, 0.726, 0.0513], ["O", "2a", 0.1719, 0.1454, 0.4952], ["O", "2a", 0.1821, 0.6733, 0.5157], ["O", "2a", 0.2061, 0.2572, 0.0474], ["O", "2a", 0.2372, 0.6952, 0.7944], ["O", "2a", 0.2397, 0.8764, 0.2997], ["O", "2a", 0.4701, 0.3127, 0.9104]], "relaxed_in": "r²SCAN", "before_relaxation": {"source": "a calculated one from the Materials Project", "space_group": "P2_1", "cell": {"a": 8.463, "b": 5.692, "c": 11.343, "beta": 110.25}, "sites": [["Ca", "2a", 0.002, 0, 0.1328], ["Ca", "2a", 0.0209, 0.9261, 0.6165], ["Ca", "2a", 0.296, 0.9824, 0.9465], ["Te", "2a", 0.2565, 0.4938, 0.1714], ["Te", "2a", 0.3111, 0.9038, 0.4745], ["Te", "2a", 0.3311, 0.4206, 0.7519], ["O", "2a", 0.0757, 0.3953, 0.217], ["O", "2a", 0.1519, 0.233, 0.756], ["O", "2a", 0.153, 0.7258, 0.052], ["O", "2a", 0.1757, 0.1439, 0.4965], ["O", "2a", 0.1843, 0.6726, 0.5168], ["O", "2a", 0.2092, 0.2593, 0.0483], ["O", "2a", 0.2367, 0.6924, 0.7941], ["O", "2a", 0.2427, 0.8747, 0.3012], ["O", "2a", 0.471, 0.3097, 0.9092]]}}, "values": {"formation_energy_eV_per_atom": -2.119, "energy_above_hull_meV_per_atom": 16, "cohesive_energy_eV_per_atom": 4.69, "band_gap_eV": 3.59, "gap_is_direct": true, "least_direct_gap_eV": 3.59, "density_g_per_cm3": 4.17, "volume_Å3_per_atom": 17.18, "magnetic_order": "none", "formation_energy_with_spin_orbit_eV_per_atom": -2.108, "band_gap_with_spin_orbit_eV": 3.58, "least_direct_gap_with_spin_orbit_eV": 3.58, "dimensions_of_bonding": 3, "is_polar": true, "nearest_neighbours_Å": {"Te–O": 1.85, "Ca–O": 2.22}, "neighbours": {"Ca1": "8 O at 2.36 to 2.69 Å", "Ca2": "7 O at 2.31 to 2.57 Å", "Ca3": "6 O at 2.22 to 2.52 Å [1 more O at 3.11 Å]", "Te1, Te2 and Te3": "3 O at 1.85 to 1.88 Å [TeO₃ trigonal pyramid]", "O1, O4, O5 and O9": "1 Te at 1.85 to 1.88 Å and 2 Ca at 2.30 to 2.52 Å", "O2, O3 and O7": "1 Te at 1.87 to 1.88 Å and 3 Ca at 2.31 to 2.69 Å", "O6": "1 Te at 1.87 Å and 3 Ca (1 at 2.22, 1 at 2.59 and 1 at 2.69 Å)", "O8": "1 Te at 1.85 Å and 1 Ca at 2.36 Å"}, "shortest_distances_of_other_pairs_Å": {"Ca–Ca": 3.64}, "lowest_mixture_of_other_formulas": [{"formula": "Ca4Te5O14", "space_group": "Pbca", "share_of_atoms": 0.767, "formation_energy_eV_per_atom": -2.008, "structure_is_from": "the Materials Project"}, {"formula": "Ca3TeO6", "space_group": "P2_1/c", "share_of_atoms": 0.222, "formation_energy_eV_per_atom": -2.618, "structure_is_from": "the Materials Project"}, {"formula": "Te", "share_of_atoms": 0.011}], "energy_above_that_mixture_meV_per_atom": 3}, "measured": ["Measured on CaTeO3 (phase not stated): formation enthalpy -1123 kJ/mol.", "Measured: volume 17.48 Å³/atom (diffraction)."], "notes_on_the_results": {"notes": ["Through its 8 O, Ca1 shares edges with 6 Ca and 3 Te, and corners with 1 Ca and 2 Te. Through its 7 O, Ca2 shares edges with 4 Ca and 1 Te, and corners with 1 Ca and 5 Te. Through its 6 O, Ca3 shares edges with 4 Ca and 1 Te, and corners with 2 Ca (Ca–O–Ca 128°) and 4 Te. Through their 3 O, Te1 and Te3 each share edges with 2 Ca, and corners with 4 Ca. Through its 3 O, Te2 shares an edge with 1 Ca, and corners with 3 Ca.", "The crystal lies 16 meV per atom above another structure of this formula, in space group P4_3. That structure has a formation energy of −2.134 eV per atom and 16.3 Å³ per atom, and is listed with 100 atoms in its primitive cell. On its own mesh of k-points, that structure's gap is 3.3 eV in r²SCAN. The Materials Project or the COD lists a sample in that space group.", "The relaxed crystal is itself among the listed phases, one from the Materials Project, and the Materials Project or the COD lists a sample in its space group.", "No moments survive from a start with parallel spins.", "The band gap is direct, at Γ. The conduction bands are as low at the zone-boundary point k = (0, 0, 0.5), to within 0.01 eV. Here k is in the reciprocal axes of the conventional cell."]}, "run_times": {"relaxation_and_ground_state": ["The learned potential PET-MAD, first guess at the structure, which DFT may not use (30 atoms): 13 s on 4 vCPUs (AMD EPYC).", "Our DFT code, r²SCAN single point, 3 runs (30 atoms): from 34 s (12 k-points) to 1.7 min (96 k-points) on 4 vCPUs, summing to 3.1 min.", "Our DFT code, r²SCAN relaxation (30 atoms, 24 k-points, 8 steps): 50 s on 4 vCPUs (AMD EPYC 9R45).", "Our DFT code, r²SCAN single point with band energies (30 atoms, 24 k-points, bands at 62 k-points): 83 s on 4 vCPUs (Intel Xeon 6975P-C).", "Our DFT code, r²SCAN single point with band energies (30 atoms, 24 k-points, bands at 10 k-points): 19 s on 16 vCPUs (Intel Xeon).", "Our DFT code, r²SCAN+SOC single point with band energies (30 atoms, 12 k-points, bands at 15 k-points): 3.1 min on 4 vCPUs (Intel Xeon).", "Together these used 39 vCPU-minutes."]}}